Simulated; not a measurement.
{"material": "AlN with Zn on 8.33% of the cation sites and Hf on 8.33% of the cation sites, as a (0001) film at +3% biaxial strain", "series": ["AlN with 4 X on cation sites and 4 Hf on cation sites, in a cell of 48 formula units, as a film at +3% strain: the element X changes", "AlN with 4 Zn on cation sites and 4 X on cation sites, in a cell of 48 formula units, as a film at +3% strain: the element X changes", "AlN with 4 Zn on cation sites and 4 Hf on cation sites, in a cell of 48 formula units, as a film: the strain changes", "AlN with n Zn on cation sites and n Hf on cation sites, in a cell of 48 formula units, as a film at +3% strain: the number n changes"], "method": "Plane-wave PAW DFT in our DFT code, with static nuclei, in a neutral periodic cell of 48 formula units, Al40Zn4Hf4N48. Structures were searched with the learned potential PET-MAD, which also proposed the steps, and relaxed on r²SCAN+rVV10's forces at the k-point (¼, ¼, ¼). Values in r²SCAN, PBEsol and LDA are each relaxed again in that functional, on its own lattice, and HSE06's are single points on the r²SCAN+rVV10 structures. Energies, gaps and charges are taken on four k-points that include Γ, after a search for lower electronic states, which also tries spin in the main method, and in the others if the gap is narrow. A gap is between the last filled and the first empty level there, a defect's included. The smooth cutoff is centred at 570 eV, or 510 eV in HSE06. The film is a bulk cell with no surfaces, whose plane is held at this strain from the same composition's stress-free wurtzite phase (positive is tensile). Its height is free. The cations are in one fixed quasi-random arrangement. VASP 6.6.1 repeated the r²SCAN+rVV10 points at (¼, ¼, ¼) and 600 eV. Coordinations are Hoppe's effective ones, with their weighted bond lengths. The layered structure is the wurtzite's own cell, relaxed with each column's mean buckling held at zero, so it needn't be a minimum. Two cells' levels are lined up by the mean electrostatic potential at their N atoms. There is no vibrational, surface or interface energy.", "known_errors": ["The checks against measurements give mean differences, for r²SCAN+rVV10 unless another method is named. Our marks were set beforehand. A value's is in brackets, and changes between compositions or stresses have to be within 50% of their size, with 80% going the right way.", "The lattice constant a, against AlScN and GaScN films: 0.8% off on 13 values (mark 1%); the changes are 31% off; 9 of 9 go the right way. This met our marks.", "The ratio c/a, against AlScN, AlBN, GaScN and ZnMgO films: 0.9% off on 20 values (mark 1.5%); the changes are 33% off; 12 of 12 go the right way. This met our marks.", "The HSE06 gap, against AlScN, AlBN, AlYN and ZnMgO films: 12% off on 13 values (mark 10%); the changes are 39% off; 7 of 8 go the right way. This missed our marks.", "The dopant's share past which rock salt is lower than wurtzite, against where it first appears in films: 33% off on 4 values (mark 25%). This missed our marks. It's 49% against 35 to 40% in AlScN, 37% against 58% in ZnMgO, and 19% against 30% in AlCrN.", "Other dopants weren't checked, nor the effects of vacancies or strain.", "VASP's r²SCAN+rVV10 differs by 1% on 7 energies (of 339 meV per formula unit on average).", "In undoped crystals, on 33 energies (of 350 meV per formula unit on average), the differences from the RPA are 3% for r²SCAN+rVV10, 5% for r²SCAN, 9% for PBEsol, 6% for LDA and 4% for HSE06.", "A doped cell's stress-free phases are searched twice, the second time harder. So a lower form may remain.", "Another quasi-random arrangement of the dopants changed 36 energies between phases by 5% on average, and 27 meV per formula unit at most."], "energy_over_the_wurtzite_phase_meV_per_formula_unit": {"layered hexagonal (held flat)": {"r²SCAN+rVV10": 169.4, "r²SCAN": 177.5, "PBEsol": 141.2, "LDA": 140.6, "HSE06": 172.8, "r²SCAN+rVV10 in VASP": 165.0, "methods_agree_on_the_sign": "yes"}}, "lowest_of_these": {"r²SCAN+rVV10": "wurtzite", "r²SCAN": "wurtzite", "PBEsol": "wurtzite", "LDA": "wurtzite", "HSE06": "wurtzite", "r²SCAN+rVV10 in VASP": "wurtzite"}, "changes": {"from": "AlN with Zn on 8.33% of the cation sites and Hf on 8.33% of the cation sites, as a (0001) film at 0% biaxial strain", "the layered hexagonal (held flat) phase's energy over the wurtzite phase's, in meV per formula unit": {"r²SCAN+rVV10": -188.4, "r²SCAN": -184.9, "PBEsol": -181.4, "LDA": -189.5, "HSE06": -185.0, "methods_agree_on_the_sign": "yes"}, "the wurtzite phase's gap, in eV": {"r²SCAN+rVV10": -0.05, "r²SCAN": -0.05, "PBEsol": -0.06, "LDA": -0.07, "HSE06": -0.07, "methods_agree_on_the_sign": "yes"}, "the wurtzite phase's last filled and first empty levels, in eV": {"HSE06": [0.23, 0.17]}}, "phases": {"wurtzite": {"search": "PET-MAD relaxed 17 starts, of which 17 kept this phase, and r²SCAN+rVV10 refined 1.", "r²SCAN+rVV10": {"a_A": 3.256, "c_A": 4.888, "c_over_a": 1.501, "mean_u": 0.3961, "least_and_most_buckling_of_a_column_A": [0.27, 0.58], "volume_per_cation_site_A3": 22.44, "by_element": {"Al": {"coordination": 4.0, "bond_A": 1.92, "bader_charge_e": 2.49}, "Zn": {"coordination": 3.9, "bond_A": 2.069, "bader_charge_e": 1.09}, "Hf": {"coordination": 4.1, "bond_A": 2.065, "bader_charge_e": 2.35}, "N": {"coordination": 3.9, "bond_A": 1.938, "bader_charge_e": -2.37}}, "mean_stress_in_the_plane_GPa": 11.2}, "r²SCAN": {"a_A": 3.261, "c_A": 4.9}, "PBEsol": {"a_A": 3.264, "c_A": 4.882}, "LDA": {"a_A": 3.238, "c_A": 4.839}, "gap_eV": {"r²SCAN+rVV10": 2.86, "r²SCAN": 2.89, "PBEsol": 2.45, "LDA": 2.42, "HSE06": 3.67}}, "layered hexagonal (held flat)": {"r²SCAN+rVV10": {"a_A": 3.256, "c_A": 4.365, "c_over_a": 1.341, "mean_u": 0.5, "least_and_most_buckling_of_a_column_A": [0.0, 0.0], "volume_per_cation_site_A3": 20.04, "by_element": {"Al": {"coordination": 4.0, "bond_A": 1.902, "bader_charge_e": 2.52}, "Zn": {"coordination": 4.2, "bond_A": 2.025, "bader_charge_e": 1.14}, "Hf": {"coordination": 4.6, "bond_A": 2.047, "bader_charge_e": 2.34}, "N": {"coordination": 4.0, "bond_A": 1.919, "bader_charge_e": -2.39}}, "mean_stress_in_the_plane_GPa": -10.9}, "r²SCAN": {"a_A": 3.261, "c_A": 4.377}, "PBEsol": {"a_A": 3.264, "c_A": 4.366}, "LDA": {"a_A": 3.238, "c_A": 4.324}, "gap_eV": {"r²SCAN+rVV10": 2.63, "r²SCAN": 2.65, "PBEsol": 2.2, "LDA": 2.16, "HSE06": 3.39}, "last_filled_and_first_empty_levels'_shifts_from_the_wurtzite_phase_eV": {"HSE06": [0.63, 0.34]}}}, "r²SCAN+rVV10_structure_of_the_wurtzite_phase": {"cell_A": [[9.769, 0.0, 0.0], [0.0, 11.28, 0.0], [0.0, 0.0, 9.776]], "fractional_positions": {"Al": "0.9999 0.9997 0.9994; 0.1658 0.2466 0.9992; 0.0018 0.1615 0.2518; 0.1645 0.4082 0.2493; 0.9992 0.9989 0.5030; 0.1642 0.2452 0.5030; 0.0001 0.1656 0.7504; 0.1635 0.4121 0.7536; 0.0062 0.5034 0.9948; 0.1600 0.7560 0.9938; 0.0024 0.6728 0.2543; 0.1635 0.9248 0.2527; 0.9972 0.5004 0.5070; 0.1621 0.7583 0.5062; 0.0000 0.6684 0.7498; 0.1659 0.9206 0.7516; 0.3325 0.0007 0.9975; 0.5008 0.2474 0.9994; 0.3321 0.1665 0.2512; 0.5003 0.4030 0.2467; 0.5026 0.2432 0.5030; 0.3340 0.1637 0.7514; 0.3327 0.4924 0.9982; 0.4988 0.7569 0.9890; 0.5003 0.9289 0.2552; 0.5017 0.7585 0.5096; 0.4993 0.9211 0.7517; 0.8327 0.2428 0.9942; 0.6658 0.1594 0.2521; 0.6689 0.9985 0.5013; 0.8334 0.2455 0.5053; 0.6652 0.1645 0.7517; 0.8353 0.4158 0.7561; 0.6611 0.4976 0.9886; 0.8402 0.7544 0.9942; 0.8361 0.9235 0.2526; 0.6714 0.4979 0.5112; 0.8364 0.7530 0.5067; 0.6698 0.6691 0.7533; 0.8344 0.9190 0.7522", "Zn": "0.3317 0.0024 0.5029; 0.5008 0.4087 0.7521; 0.3311 0.6705 0.7545; 0.6669 0.9997 0.0000", "Hf": "0.3277 0.6705 0.2247; 0.3341 0.4975 0.4964; 0.8370 0.4125 0.2365; 0.6685 0.6726 0.2403", "N": "0.9996 0.0026 0.1949; 0.1620 0.2475 0.1945; 0.9980 0.1652 0.4467; 0.1519 0.4114 0.4438; 0.9991 0.0027 0.6965; 0.1648 0.2485 0.6977; 0.0002 0.1658 0.9450; 0.1657 0.4140 0.9488; 0.0134 0.5085 0.1923; 0.1522 0.7617 0.1919; 0.9993 0.6649 0.4484; 0.1539 0.9144 0.4428; 0.9996 0.4991 0.7013; 0.1556 0.7572 0.6980; 0.0009 0.6660 0.9444; 0.1649 0.9189 0.9475; 0.3312 0.0026 0.1962; 0.5023 0.2424 0.1961; 0.3318 0.1819 0.4416; 0.5165 0.4109 0.4432; 0.3310 0.0000 0.7092; 0.4998 0.2361 0.6932; 0.3321 0.1684 0.9483; 0.4972 0.4148 0.9608; 0.3325 0.4844 0.2063; 0.5007 0.7675 0.1889; 0.3332 0.6786 0.4432; 0.5106 0.9138 0.4459; 0.3210 0.4952 0.6988; 0.5106 0.7543 0.7012; 0.3301 0.6637 0.9804; 0.4893 0.9149 0.9432; 0.6692 0.9988 0.2090; 0.8344 0.2367 0.1926; 0.6705 0.1657 0.4471; 0.8346 0.4158 0.4481; 0.6698 0.0000 0.6965; 0.8346 0.2516 0.6992; 0.6664 0.1771 0.9427; 0.8364 0.4169 0.9582; 0.6560 0.4951 0.1889; 0.8459 0.7571 0.1929; 0.6682 0.6652 0.4506; 0.8356 0.9149 0.4481; 0.6796 0.5053 0.7030; 0.8344 0.7507 0.6994; 0.6681 0.6678 0.9556; 0.8455 0.9126 0.9432"}}, "run_times": ["one phase's search with PET-MAD, and its r²SCAN+rVV10 relaxations in our DFT code (96 atoms): 215 s on 4 vCPUs (AMD EPYC).", "one phase's search with PET-MAD, and its r²SCAN+rVV10 relaxations in our DFT code (96 atoms): 157 s on 8 vCPUs (AMD EPYC).", "one phase's r²SCAN+rVV10 relaxations in our DFT code as a clamped film, with starts and steps from PET-MAD (96 atoms): 363 s on 8 vCPUs (Intel Xeon).", "one route's r²SCAN+rVV10 relaxations and elastic bands in our DFT code, with starts and steps from PET-MAD (96 atoms): 596 s on 8 vCPUs (AMD EPYC 9755).", "r²SCAN+rVV10 single points in our DFT code, with a search for lower electronic states and Bader charges (96 atoms): 421 s on 8 vCPUs (AMD EPYC 9755).", "the phases, bands and saddle relaxed again in r²SCAN, in our DFT code, with steps from PET-MAD (96 atoms): 352 s on 8 vCPUs (AMD EPYC 9755).", "r²SCAN single points in our DFT code, with a search for lower electronic states (96 atoms): 192 s on 8 vCPUs (AMD EPYC 9755).", "the phases, bands and saddle relaxed again in PBEsol, in our DFT code, with steps from PET-MAD (96 atoms): 309 s on 8 vCPUs (AMD EPYC 9755).", "PBEsol single points in our DFT code, with a search for lower electronic states (96 atoms): 56 s on 8 vCPUs (AMD EPYC 9755).", "the phases, bands and saddle relaxed again in LDA, in our DFT code, with steps from PET-MAD (96 atoms): 391 s on 8 vCPUs (AMD EPYC 9755).", "LDA single points in our DFT code, with a search for lower electronic states (96 atoms): 58 s on 8 vCPUs (AMD EPYC 9755).", "HSE06 single points in our DFT code, with a search for lower electronic states (96 atoms): 26 s on one H100."]}